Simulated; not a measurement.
{"formula": "Sr2MnO3S", "space_group": "P4/nmm", "property": "magnetic ground state among collinear orders", "method": {"name": "r²SCAN", "program": "dft", "known_error": "On oxides and halides that come out as metals without a U in our tests, it told rightly whether a magnet has a net moment or is an antiferromagnet in 25 of 44, and gave moments to 32 of 38 that have no magnetic order. Its competing phases and elements may have used any of our builds. Put on one zero, their energies agreed within 0.13 meV per atom in nine of ten, but about one magnetic run in fifty ended in another state."}, "notes": ["The moments are spins alone, and a site's is that within a sphere whose radius is about 0.4 of its atom's shortest bond.", "Plain r²SCAN's moments in the antiferromagnetic metals that we tested were about right where the measured ones are large, but 1 to 2 μB too high where those are about 2 μB or less. Plain r²SCAN also gives moments, small or large, to many metals that have no magnetic order.", "Without a U, r²SCAN can turn an insulating oxide or halide with moments into a metal."], "caution": "Some of these results are doubtful; see the notes after them.", "values": {"magnetic_order": "antiferromagnetic", "kind_of_order_is_decided_in_this_method": true, "net_moment_μB_per_formula_unit": 0.0, "site_moments_μB": {"Mn": [2.62, -2.62], "S": [0.05, -0.05]}, "list_of_orders": [{"order": "the ground state's order (spins opposed in half of the Mn–Mn pairs at 3.93 Å, half at 6.63 Å and half at 8.03 Å)", "energy_meV_per_magnetic_atom": -2.8}, {"order": "parallel spins", "energy_meV_per_magnetic_atom": 0}, {"order": "spins opposed in none of the Mn–Mn pairs at 3.93 Å, all at 6.63 Å and none at 8.03 Å", "energy_meV_per_magnetic_atom": 0.2}, {"order": "spins opposed in none of the Mn–Mn pairs at 3.93 Å, all at 6.63 Å and all at 8.03 Å", "energy_meV_per_magnetic_atom": 1.1}, {"order": "spins opposed in all of the Mn–Mn pairs at 3.93 Å, half at 6.63 Å and half at 8.03 Å", "energy_meV_per_magnetic_atom": 14.0}]}, "structure": {"origin_choice": 2, "cell": {"a": 3.928, "c": 13.573}, "sites": [["Sr", "2c", 0.25, 0.25, 0.0985], ["Sr", "2c", 0.25, 0.25, 0.3613], ["Mn", "2c", 0.25, 0.25, 0.7779], ["O", "2c", 0.25, 0.25, 0.9161], ["O", "4f", 0.75, 0.25, 0.2253], ["S", "2c", 0.25, 0.25, 0.5953]], "relaxed_in": "r²SCAN", "starting_structure": "a calculated one from the Alexandria database"}, "ground_state": {"method": "r²SCAN", "program": "dft", "energy_above_hull_meV_per_atom": 121}, "notes_on_the_results": {"notes": ["By their coarse meshes of k-points, the list's energies can be several meV off.", "Spins are opposed in half of the Mn–Mn pairs at 3.93 Å and in all at 5.55 Å. The spins form (100) layers 2.0 Å apart, two up and two down. The pairs that O bridges at over 140° are Mn–O–Mn at 3.93 Å (177°), half opposed.", "This is the lowest state found from 12 collinear starts. The list's distances and energies, per Mn, are from rougher runs with fewer k-points, on the structure relaxed from parallel spins. With the two compared states relaxed and with the full k-points, this state lies 9.4 meV per Mn below parallel spins. The list leaves out further states, from +2.3 up.", "In its magnetic order, a distortion strains the crystal by up to 0.8%, which is averaged out in the structure that is given. Before that averaging, Mn has 5 O (1 at 1.88, 2 at 1.95 and 2 at 1.98 Å)."]}}